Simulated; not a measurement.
{"material": "P-3m1 Mg(OH)₂(0001) on monolayer WS₂", "what": "A dielectric film's permittivity, and the inverse capacitance of its ideal interface, calculated in r²SCAN+rVV10", "check_against_measurements": "The interface capacitance from this method failed its check against measurements, so it is only an ideal, abrupt interface's and shouldn't be taken for a real device's. On six measured capacitors it did worse than guessing, being about 60 m²/F too low for two of amorphous Al₂O₃, for which sapphire stood in, and from 7 too low to 9 too high for the others. The permittivities were far better than guessing, but also missed the bars that were set beforehand: the static one through a few crystals with soft modes, and the electronic one narrowly.", "cell": {"method": "Both lattices are from r²SCAN+rVV10 in VASP, and the channel is strained to fit the film. This is the pair's smallest fit, whose faces needn't be those that would grow. The learned potential PET-MAD, with D3's dispersion, relaxed 32 placings and chose the endings and how the two lie, on a thicker channel that was then cut to one layer. r²SCAN+rVV10 in our DFT code then relaxed the stack to 0.01 eV/Å, within any symmetry that it nearly had, and with the channel's furthest plane of atoms held where that potential left it. The DFT runs have no spin. It wasn't searched for unstable modes, and nothing tests whether the two would react.", "film": {"bulk_lattice_lengths_A": [3.12, 3.12, 4.574], "atoms": 25, "thickness_between_outer_atoms_A": 22.5, "plane_at_the_interface_before_relaxing": "1 H"}, "channel": {"bulk_lattice_lengths_A": [3.167, 3.167, 12.419], "atoms": 3, "thickness_between_outer_atoms_A": 3.2, "plane_at_the_interface_before_relaxing": "1 S", "strain_in_the_plane": "−1.5% and −1.5%"}, "shortest_distance_across": "2.85 Å, from the channel's S to the film's H"}, "definitions": "The permittivity is along the film's normal. For a film of thickness t, 1/C per area is t/(ε ε₀) plus this one interface's inverse capacitance, and a capacitor's other interface adds its own. t counts from where the film would begin if all its atoms had the density of its middle, and each Å by which that plane is moved into the film adds 11.29/ε m²/F. A negative value only means that the film acts thinner than t. The added oxide thickness is the same quantity in Å of SiO₂. The channel's quantum capacitance is left out, and is a further term in series, which can be far larger. Here t counts from 1.88 Å above the channel's highest atom. Our DFT code's own output counts t from the input's dielectric_boundary, midway between the two sides, so it prints another value.", "with_relaxed_ions": {"method": "r²SCAN+rVV10, on 9×9 k-points with 0.026 eV of Fermi–Dirac smearing. A charged sheet over the film draws in 3×10¹² electrons per cm², and the values come from a straight line through the potential's change in the film. The ions relax in its field, at 0 K, with the film free along its normal and in shear but clamped in its plane. Constant forces cancel those that the first relaxation left.", "program": "Our DFT code (PAW, 500 eV)", "known_error": "The permittivity was a median of 4% from measurements at room temperature, on 39 crystals, but four of the five measured above 30 came out 18 to 110% too high. The inverse capacitance failed its check, and in trials on about 40 stacks a thicker film, a tighter relaxation or an electrode's finer k-mesh moved it by up to 0.8 m²/F, but for one that then fell into another structure.", "errors_from_the_lines_bend_and_any_leak_alone": {"permittivity": 0.003, "inverse_capacitance_m2_per_F": 0.02}, "static_permittivity": 4.05, "inverse_interface_capacitance_m2_per_F": 7.2, "added_oxide_thickness_A": 2.5}, "with_frozen_ions": {"method": "r²SCAN+rVV10, on 9×9 k-points with 0.026 eV of Fermi–Dirac smearing. A charged sheet over the film draws in 3×10¹² electrons per cm², and the values come from a straight line through the potential's change in the film. The ions are frozen.", "program": "Our DFT code (PAW, 500 eV)", "known_error": "The permittivity was 5% too high on average, against 36 measured crystals. This inverse capacitance wasn't compared with measurements. A k-mesh twice as fine moved it by up to 0.3 m²/F on ten electrodes. VASP repeated it within 0.5 on five of the six stacks that had a value in both codes.", "errors_from_the_lines_bend_and_any_leak_alone": {"permittivity": 0.0003, "inverse_capacitance_m2_per_F": 0.007}, "electronic_permittivity": 2.55, "inverse_interface_capacitance_m2_per_F": 7.2, "added_oxide_thickness_A": 2.5}, "bulk_crystal": {"method": "The dielectric response of the film's bulk crystal in r²SCAN+rVV10, along the film's normal, at 0 K and in a fixed cell", "program": "our DFT code", "known_error": "Against measurements, the electronic value was 5% too high on average (41 crystals). The static one was a median of 5% off (43), but up to 60% too high where a mode is soft, and over three times too high in rutile.", "pressure_at_this_lattice_GPa": 1.1, "static_permittivity": 4.1, "electronic_permittivity": 2.56}, "structure": {"about": "As relaxed above. The first 25 atoms are the film's.", "cell_in_the_plane_A": [[3.12, 0.0], [-1.56, 2.702]], "symbols": "H O Mg O H H O Mg O H H O Mg O H H O Mg O H H O Mg O H S W S", "positions_A": "1.56 0.90 33.83; 1.56 0.90 32.87; -1.56 2.70 31.84; 0.00 1.80 30.80; 0.00 1.80 29.84; 1.56 0.90 29.22; 1.56 0.90 28.26; 0.00 0.00 27.22; 0.00 1.80 26.18; 0.00 1.80 25.22; 1.56 0.90 24.60; 1.56 0.90 23.64; 0.00 0.00 22.59; 0.00 1.80 21.56; 0.00 1.80 20.59; 1.56 0.90 19.98; 1.56 0.90 19.02; 0.00 0.00 17.98; 0.00 1.80 16.94; 0.00 1.80 15.97; 1.56 0.90 15.36; 1.56 0.90 14.40; 1.56 2.70 13.35; 0.00 1.80 12.33; 0.00 1.80 11.37; 1.56 0.90 6.00; 0.00 1.80 7.58; 1.56 0.90 9.16"}, "run_times": ["structure search with the learned potential PET-MAD and D3 (31 atoms): 93 s on 16 vCPUs (Intel Xeon).", "r²SCAN+rVV10 relaxation of the stack in our DFT code (28 atoms): 20 s on 16 vCPUs (AMD EPYC).", "r²SCAN+rVV10 gating of the stack with frozen ions in our DFT code (28 atoms): 23 s on 16 vCPUs (AMD EPYC).", "r²SCAN+rVV10 gating of the stack with relaxed ions in our DFT code (28 atoms): 62 s on 16 vCPUs (AMD EPYC).", "r²SCAN+rVV10 dielectric response of the bulk crystal in our DFT code (5 atoms): 28 s on 16 vCPUs (AMD EPYC)."]}